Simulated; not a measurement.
{"formula": "K2BaUTe4", "space_group": "P2/m", "property": "effective masses", "method": {"name": "r²SCAN+rVV10 without spin–orbit coupling or phonons, as the bare bands' conductivity masses, averaged over each edge's carriers at 300 K", "program": "The DFT code and BoltzTraP2 26.3.1"}, "notes": ["A carrier's mass is the harmonic mean over directions.", "The distance to the next band is the least at one k-point, among the states within 0.1 eV of the edge.", "The moments are held in their order, which a real crystal may have lost at 300 K. Another order, even of nearly the same energy, can halve or double a heavy mass.", "Values are capped at 50 mₑ. A heavier mass is only rough, and the interpolation's noise can make it far too light.", "In reality an actinide's 5f bands are much changed by spin–orbit coupling and by correlation, which are left out, so the figures for any edge that is made of them are only a rough guide.", "The remaining notes are on the crystal's structure and ground state.", "A partly filled 5f shell has several states in r²SCAN, and a calculation can end in one that is up to 0.1 eV per atom above the lowest, with another gap and another ranking of the magnetic orders.", "The ground state's moments on uranium are the spins alone, without the orbital moments that spin–orbit coupling brings. The real moments on uranium, and their order, may be quite different, or they may vanish.", "Spin–orbit coupling, which is left out, splits the 5f bands of uranium, and may change the band gap markedly.", "r²SCAN+rVV10 can choose the wrong magnetic order, or give one to a crystal that really has none."], "caution": "Some of these results are doubtful; see the notes after them.", "values": {"electron_mass_mₑ": 6.3, "electron_masses_by_direction_mₑ": {"along b": 2.2, "at 19° from a": 43, "at 19° from the normal to the ab plane": "over 50"}, "electron_density_of_states_mass_mₑ": 6.3, "effective_density_of_conduction_states_at_300_K_per_cm3": 4e+20, "distance_to_the_next_conduction_band_of_its_spin_eV": 0.29, "hole_mass_mₑ": 1.4, "hole_masses_by_direction_mₑ": {"along b": 0.49, "along [101]": 25, "along [10−1]": "over 50"}, "hole_density_of_states_mass_mₑ": 2.9, "effective_density_of_valence_states_at_300_K_per_cm3": 1.3e+20, "distance_to_the_next_valence_band_of_its_spin_eV": 0.31}, "structure": {"cell": {"a": 8.327, "b": 4.717, "c": 8.46, "beta": 108.46}, "sites": [["K", "1a", 0, 0, 0], ["K", "1e", 0.5, 0.5, 0], ["Ba", "1f", 0, 0.5, 0.5], ["U", "1g", 0.5, 0, 0.5], ["Te", "2m", 0.2766, 0, 0.7225], ["Te", "2n", 0.2857, 0.5, 0.2854]], "relaxed_in": "r²SCAN+rVV10", "starting_structure": "a calculated one from the Alexandria database"}, "ground_state": {"method": "r²SCAN+rVV10", "program": "dft", "energy_above_hull_meV_per_atom": 29, "magnetic_order": "antiferromagnetic"}, "notes_on_the_results": {"notes": ["Electrons: 2.22 mₑ along b, 43.2 at 19° from a and 150 at 19° from the normal to the ab plane, with a harmonic mean of 6.26. Their density-of-states mass, with all bands and valleys, is 6.33 mₑ. At the edge's own wavevector, the next band of its spin lies 0.35 eV higher. Among the states within 0.1 eV of the edge, that vertical distance falls to about 0.29 eV.", "Holes: 0.49 mₑ along b, 24.6 along [101] and 360 along [10−1], with a harmonic mean of 1.43. Their density-of-states mass, with all bands and valleys, is 2.94 mₑ. At the edge's own wavevector, the next band of its spin lies 0.40 eV lower. Among the states within 0.1 eV of the edge, that vertical distance falls to about 0.31 eV.", "The gap of these bands, 0.46 eV, is well under HSE06's, 1.63, so their edges may be other states than the real ones, or have other shapes.", "The magnetic cell is twice as large as the crystal's primitive cell. That folds the bands, so the next band can be the same one, brought from another wavevector.", "The remaining notes are on the crystal's structure and ground state.", "In r²SCAN+rVV10, a gap as narrow as this crystal's is often half the real one, or less."], "on_the_method": {"known_error": "We have no test on magnets or on bands as narrow as its electrons', whose masses depend strongly on the functional, and whose real carriers often hop as small polarons."}}, "run_times": {"this_property": ["r²SCAN+rVV10 single point with band energies, 6 runs (16 atoms, 144 k-points, spin-polarised): from 77 s (bands at 28 k-points) to 4.0 min (bands at 251 k-points) on 16 vCPUs (Intel Xeon), summing to 18 min.", "BoltzTraP2, band interpolation and Boltzmann transport (16 atoms, 12 bands, 689 irreducible k-points): 20 s on 4 vCPUs (AMD EPYC).", "Together these used 4.7 vCPU-hours."]}}